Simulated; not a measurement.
{"step": "SiCl* + H* → HCl* + Si*", "face": "C49-TiSi₂(021)", "about": "Part of a network of reactions for the thermal atomic layer deposition of TiSi2 on itself. The slab was cut from the crystal at rev-vdW-DF2's lattice (a = 3.537, b = 13.585, c = 3.572 Å), and is 8.6 Å thick, with its lowest 56% of atoms held and Si outermost. In rev-vdW-DF2 it had the lowest surface energy, by only 0.1%, of 34 endings of 9 low-index faces that aren't polar, each in its smallest cell, at chemical potentials midway between those of the film's equilibria with its two neighbouring solids. In rev-vdW-DF2's tests of this slab with Cl, CO and an adatom, a finer k-mesh than the energies' moved an energy of adsorption by up to 0.010 eV (0.7%), a wider cell (where the site was the same) by 0.01 eV (0.8%), and more held layers by 0.04 eV (3.3%), where the percentages are of those energies' mean size. By rev-vdW-DF2's static energies this ending would take up more Si even at the film's Si-poor limit, so a lone fragment here binds to a face that would probably be partly covered. The solid TiSi2 of a cycle's reactions is the usual form, against which this one's static energy is -0.015 eV an atom in rev-vdW-DF2. The film is taken to be this form of the crystal, though it may grow in another, or be amorphous.", "method": "Plane-wave PAW DFT in our DFT code. rev-vdW-DF2 made the structures and vibrations, from starts that learned potentials proposed, and r²SCAN+rVV10, optB88-vdW and RPBE are single points on those structures. optB88-vdW is close kin to rev-vdW-DF2, so their agreement shows little, and RPBE has no dispersion, so it binds large fragments too weakly. A star marks what is adsorbed. Each fragment is alone in its cell on a clean face, where a film that grows is crowded and rough. Energies are electronic, with no zero-point energy unless they say so. The slab is Ti30Si60, with its lowest 50 atoms held, in a cell of 1.36 nm² by 25 Å, with a dipole correction. Its k-mesh is 2×2 shifted for structures and 3×3 for energies, which are extrapolated from a Gaussian smearing of 0.2 eV. Each energy had a search for lower electronic states. rev-vdW-DF2's also tested for a magnet, and the other methods have spin only where it found one. Wavenumbers are with the slab held still, so by the reduced mass the stretch of a bond to one of its atoms is too low, by up to about half where that atom is much the lighter. Reactants and products are each at their lowest found, and apart, from runs that aren't among those timed here. Atoms count as bonded within 1.22 times the sum of their covalent radii plus 0.1 Å, and hollows of different stacking aren't told apart.", "search": "The learned potential PET-MAD began 18 scans and 40 guesses with the bonds half made, and refined the lowest, which it also tried at 24 other places. Another learned potential climbed from 32 copies of the lowest tops. DFT tried 4 of the lowest paths, and a lower one may exist. Moves between sites and conformers are taken to be faster than the step. One calculator jumped between all these structures, which is the likely cause of any warning on its trajectory's energy.", "known_errors": ["Against 15 barriers of small molecules on Ru, Rh, Ir and NiAl, derived from measurements (three are those of functionals that match molecular beams, one of them RPBE), the mean absolute error was 0.41 eV (46% of the mean size) in rev-vdW-DF2, 0.50 (55%) in r²SCAN+rVV10, 0.35 (39%) in optB88-vdW and 0.16 (18%) in RPBE. On average rev-vdW-DF2 put the 7 from the gas 0.56 eV (77%) too low, the 5 splittings on the surface 0.29 eV (31%) too low and the 3 recombinations 0.28 eV (22%) too high. In rev-vdW-DF2, 29 differences between them of over 0.2 eV (0.87 on average) were 58% off, and 86% had the right sign. So rev-vdW-DF2 missed our pass mark (0.2 eV and 25%, with differences under 50% off and 85% right in sign). RPBE met it. Trends between faces are barely tested. No measured case had a halogen, a precursor or a large ligand, or was on Mo or a silicide.", "A random 162 steps were searched again on PET-MAD alone, about three times as hard and from another seed. In rev-vdW-DF2 its top was over 0.1 eV lower (about 14% of a typical barrier) in 24, and that much higher in 11. Only 10 of the lower ones were converged saddles that lead to the products, and those were at most 0.5 eV lower.", "As a test of the program alone, VASP made r²SCAN+rVV10 single points on the same structures for 1099 steps of smaller fragments without spin. Its barriers differed from our DFT code's by a mean 0.004 eV (0.6% of their mean size), and by at most 0.03."], "outcome": "The top is a saddle that was converged on DFT's forces, with a negative curvature along its mode. DFT relaxations from its two sides gave the structures before and after it. Those could stop at 0.05 eV/Å, so either may be a shelf and no true minimum.", "top_above_the_reactants_eV": {"rev-vdW-DF2": 1.76, "r²SCAN+rVV10": 1.95, "optB88-vdW": 1.7, "RPBE": 1.72, "range": "0.25 eV, 14% of their mean size (0.25 eV without RPBE)"}, "reaction_energy_eV": {"rev-vdW-DF2": 1.49, "r²SCAN+rVV10": 1.65, "optB88-vdW": 1.4, "RPBE": 1.36, "range": "0.29 eV, 20% of their mean size (0.25 eV without RPBE)", "signs": "agree"}, "rates": {"about": "By transition-state theory, at kT/h over the highest in free energy of the top and the two sides, with no tunnelling, diffusion or count of equivalent paths. Where two fragments meet, a constant is per site, and is to be multiplied by both coverages. The adsorbate's atoms vibrate harmonically on a rigid slab, with imaginary modes and those under 50 cm⁻¹ raised to that, which understates the entropy of what is loosely bound.", "°C": [200, 300, 400], "forward": {"rev-vdW-DF2_zero_point_change_to_the_top_eV": -0.1, "rev-vdW-DF2_prefactor_over_the_top_at_300_°C_per_s": "1.3e+13", "log10_rate_constant_per_s": {"rev-vdW-DF2": [-4.6, -1.5, 0.7], "r²SCAN+rVV10": [-6.7, -3.1, -0.7], "optB88-vdW": [-4.0, -1.0, 1.2], "RPBE": [-4.2, -1.1, 1.0], "range": [2.7, 2.1, 1.9], "range_without_RPBE": [2.7, 2.1, 1.9]}}, "backward": {"rev-vdW-DF2_zero_point_change_to_the_top_eV": -0.09, "rev-vdW-DF2_prefactor_over_the_top_at_300_°C_per_s": "6.4e+11", "log10_rate_constant_per_s": {"rev-vdW-DF2": [9.8, 10.2, 10.4], "r²SCAN+rVV10": [9.5, 10.0, 10.2], "optB88-vdW": [9.5, 9.9, 10.2], "RPBE": [8.9, 9.4, 9.8], "range": [0.9, 0.8, 0.6], "range_without_RPBE": [0.3, 0.3, 0.2]}}}, "in_rev-vdW-DF2": {"apart": {"SiCl*": "Si to 4 Si and 2 Ti", "H*": "H to 1 Si", "HCl*": "no bond to the slab", "Si*": "Si to 2 Si and 2 Ti"}, "along_the_path": {"before": {"eV_against_the_top_on_the_structures_mesh": -1.5, "parting_Si1–Cl2_Å": 2.07, "forming_Cl2–H3_Å": 4.56, "bonded": "Si to 2 Si and 1 Ti; H to 1 Si"}, "top": {"eV_against_the_top_on_the_structures_mesh": 0.0, "parting_Si1–Cl2_Å": 2.7, "forming_Cl2–H3_Å": 1.56, "bonded": "Si to 2 Si and 1 Ti; H to 1 Si"}, "after": {"eV_against_the_top_on_the_structures_mesh": -0.27, "parting_Si1–Cl2_Å": 4.36, "forming_Cl2–H3_Å": 1.32, "bonded": "Si to 2 Si and 2 Ti"}}, "at_the_top": {"bonds_to_the_slab_Å": {"Si1–Si(s)": [2.27, 2.35], "Si1–Ti(s)": [2.81], "H3–Si(s)": [1.8]}, "own_bonds_Å": {"Si1–Cl2": 2.7, "Cl2–H3": 1.56}, "bader_charge_e": -0.22, "bader_charges_e": {"Si1": 0.12, "Cl2": -0.43, "H3": 0.1}, "work_function_eV": {"clean": 4.95, "with_it": 5.23}, "d_band_centre_of_the_bonded_atoms_when_clean_eV": 1.01, "largest_move_of_a_slab_atom_Å": 0.11, "wavenumbers_cm-1": "654i 31 66 133 192 322 335 609 748", "structure_Å": "Si1 0.00 0.00 1.20; Cl2 -0.78 2.06 2.77; H3 -0.97 2.83 1.42; Ti(s) -1.18 0.52 -1.30; Si(s) 1.47 0.81 -0.34; Si(s) -0.93 -1.86 0.10; Si(s) -1.32 3.09 -0.33"}}, "run_times": ["a search for a fragment's poses with the learned potential PET-MAD (92 atoms): 166 s on 16 vCPUs (AMD EPYC).", "a search for a step's saddles with the learned potential PET-MAD (93 atoms): 1,491 s on 16 vCPUs (Intel Xeon).", "rev-vdW-DF2 search for a saddle and its ends in our DFT code, with the learned potential PET-MAD choosing the steps, 2 runs (93 atoms): 524 to 1,151 s each on 16 vCPUs (AMD EPYC).", "rev-vdW-DF2 relaxation of a slab in our DFT code (90 atoms): 52 s on 16 vCPUs (Intel Xeon).", "rev-vdW-DF2 single point on a slab in our DFT code, with a search for lower electronic states, 3 runs (90 to 93 atoms): 31 to 283 s each on 16 vCPUs (AMD EPYC, Intel Xeon).", "r²SCAN+rVV10 single point on a slab in our DFT code, with a search for lower electronic states, 2 runs (90 to 93 atoms): 119 to 188 s each on 16 vCPUs (AMD EPYC).", "optB88-vdW single point on a slab in our DFT code, with a search for lower electronic states, 2 runs (90 to 93 atoms): 33 to 44 s each on 16 vCPUs (AMD EPYC).", "RPBE single point on a slab in our DFT code, with a search for lower electronic states, 2 runs (90 to 93 atoms): 31 to 44 s each on 16 vCPUs (AMD EPYC).", "searches for saddles and their ends with a learned potential, and not DFT (93 atoms): 32 s on one shared H100.", "rev-vdW-DF2 force constants of an adsorbate by finite differences in our DFT code (93 atoms): 309 s on 16 vCPUs (Intel Xeon)."]}